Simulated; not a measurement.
{"formula": "Sr4Zn3In", "space_group": "I4/mmm", "property": "relaxed structure and formation energy", "method": {"name": "r²SCAN", "program": "dft", "known_error": "On alloys and other crystals with few anions or none in our tests, it missed measured formation enthalpies by 0.05 eV per atom and volumes by 1.5% on average. Its competing phases and elements may have used any of our builds. Put on one zero, their energies agreed within 0.13 meV per atom in nine of ten, but about one magnetic run in fifty ended in another state."}, "notes": ["A learned potential took the relaxation's first steps, and DFT finished it. No distortion of lower symmetry was looked for, except any that an order of spins or orbitals brings, so the crystal may be unstable against one.", "The hull is built from a list of measured and predicted phases of these elements, in the same method. Most of those were relaxed by a learned potential and then loosely by DFT, which in a few left the potential's cell as it was.", "The states at the Fermi level are averaged over about 0.1 eV.", "A label such as Zn1 counts that element's sites, in the structure's order.", "The formation energy is relative to fcc Sr (ferromagnetic in r²SCAN, unlike the real metal; the moments lower that metal by about 8 meV per Sr atom), hcp Zn and tetragonal In.", "Our list of phases has no other structure of this formula, so none was compared."], "values": {"formation_energy_eV_per_atom": -0.259, "energy_above_hull_meV_per_atom": 50, "cohesive_energy_eV_per_atom": 2.01, "band_gap_eV": 0.0, "states_at_fermi_level_per_eV_per_atom": 0.57, "unenhanced_sommerfeld_coefficient_mJ_per_K2_per_mol_of_atoms": 1.35, "density_g_per_cm3": 4.5, "volume_Å3_per_atom": 30.51, "magnetic_order": "none", "dimensions_of_bonding": 3, "is_polar": false, "nearest_neighbours_Å": {"Sr–Zn": 3.37, "Sr–In": 3.43}, "neighbours": {"Sr": "6 Zn (2 at 3.37, 2 at 3.40 and 2 at 3.43 Å), 2 In at 3.43 Å and 6 Sr (1 at 3.84, 4 at 3.94 and 1 at 4.00 Å)", "Zn1": "8 Sr at 3.43 Å", "Zn2": "8 Sr (4 at 3.37 and 4 at 3.40 Å)", "In": "8 Sr at 3.43 Å"}, "shortest_distances_of_other_pairs_Å": {"Zn–In": 3.9, "Zn–Zn": 3.94}, "lowest_mixture_of_other_formulas": [{"formula": "SrZn2", "space_group": "Imma", "share_of_atoms": 0.562, "formation_energy_eV_per_atom": -0.246, "structure_is_from": "the Materials Project"}, {"formula": "Sr28In11", "space_group": "Imm2", "share_of_atoms": 0.424, "formation_energy_eV_per_atom": -0.388, "structure_is_from": "the Materials Project"}, {"formula": "Sr3In2", "space_group": "C2/c", "share_of_atoms": 0.014, "formation_energy_eV_per_atom": -0.484, "structure_is_by_analogy": true}], "energy_above_that_mixture_meV_per_atom": 50}, "structure": {"cell": {"a": 5.579, "c": 15.684}, "sites": [["Sr", "8g", 0, 0.5, 0.1275], ["Zn", "2a", 0, 0, 0], ["Zn", "4e", 0, 0, 0.2514], ["In", "2b", 0, 0, 0.5]], "relaxed_in": "r²SCAN", "before_relaxation": {"source": "a guess, made by putting other elements into a known structure and scaling its cell", "space_group": "I4/mmm", "cell": {"a": 5.612, "c": 15.704}, "sites": [["Sr", "8g", 0, 0.5, 0.1259], ["Zn", "2a", 0, 0, 0], ["Zn", "4e", 0, 0, 0.2529], ["In", "2b", 0, 0, 0.5]]}}, "notes_on_the_results": {"notes": ["The relaxed crystal is itself among the listed phases, one from Alexandria.", "No lower state came from starting with parallel spins. The first, coarse run had moments, which died in the relaxation."]}, "run_times": {"relaxation_and_ground_state": ["The learned potential PET-MAD, first guess at the structure, which DFT may not use (8 atoms): 12 s on 4 vCPUs (Intel Xeon).", "r²SCAN single point, 5 runs (8 atoms): from 13 s (147 k-points, light settings) to 21 s (392 k-points) on 4 vCPUs (Intel Xeon), summing to 82 s.", "r²SCAN relaxation, 2 runs (8 atoms, 147 k-points, spin-polarised, 4 steps): 14 to 18 s each on 16 vCPUs (Intel Xeon).", "r²SCAN single point with band energies (8 atoms, 200 k-points, bands at 99 k-points): 13 s on 16 vCPUs (Intel Xeon).", "Together these used 18 vCPU-minutes."]}}